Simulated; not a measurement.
{"formula": "MoSb2Se", "space_group": "P2_1/c", "property": "core-level shift in X-ray photoemission", "of": {"line": "Sb 3d", "reference": "antimony, in space group 166"}, "method": {"name": "r²SCAN without spin–orbit coupling, with a core electron lifted to the Fermi level on one atom in a supercell of 64 atoms, and the valence electrons relaxed (ΔSCF). Our own script subtracts the reference crystal's result", "program": "VASP 6.6.1", "known_error": "In our tests on 43 lines of metals it missed the measured shifts by 0.3 eV on average, and Pd's and Pt's in intermetallics were about 0.6 too high."}, "notes": ["The sites of Sb are numbered as the structure lists them, and a value without a site is the mean over its atoms.", "A positive shift is a higher binding energy than the reference's. The initial-state part is from the level's depth in the ground state, and the screening part is positive where the hole is screened less well than in the reference. Satellites, vibrations and surfaces are left out.", "The level's depth is from the crystal's own cell, and the screening part from two runs of the supercell with the same settings, with the hole and without. There the hole's atom is a species of its own, and the others may have softer PAW files.", "The reference was calculated at its measured structure."], "structure": {"cell": {"a": 6.62, "b": 6.601, "c": 18.634, "beta": 93.78}, "sites": [["Mo", "4e", 0.1717, 0.1241, 0.0052], ["Mo", "4e", 0.172, 0.6256, 0.0054], ["Sb", "4e", 0.3031, 0.0951, 0.2757], ["Sb", "4e", 0.3021, 0.6545, 0.2753], ["Sb", "4e", 0.4263, 0.1248, 0.4266], ["Sb", "4e", 0.4259, 0.6246, 0.4261], ["Se", "4e", 0.0882, 0.1252, 0.5991], ["Se", "4e", 0.0873, 0.625, 0.5993]], "relaxed_in": "r²SCAN", "starting_structure": "a measured one from the Crystallography Open Database"}, "values": {"binding_energy_from_the_fermi_level_eV": 528.14, "binding_energy_shift_eV": -0.06, "initial_state_part_eV": -0.16, "screening_part_eV": 0.1, "binding_energy_from_the_fermi_level_by_site_eV": {"Sb1": 528.18, "Sb2": 528.17, "Sb3": 528.1, "Sb4": 528.12}, "binding_energy_shift_by_site_eV": {"Sb1": -0.02, "Sb2": -0.03, "Sb3": -0.1, "Sb4": -0.08}, "initial_state_part_by_site_eV": {"Sb1": -0.14, "Sb2": -0.14, "Sb3": -0.18, "Sb4": -0.18}, "screening_part_by_site_eV": {"Sb1": 0.12, "Sb2": 0.12, "Sb3": 0.08, "Sb4": 0.1}, "counted_from": "the Fermi level", "reference_counted_from": "the Fermi level"}, "ground_state": {"method": "r²SCAN", "program": "our DFT code", "energy_above_hull_meV_per_atom": 0, "magnetic_order": "none"}, "run_times": {"this_property": ["VASP, r²SCAN ground state with its core levels, 2 runs: 48 s (2 atoms, 3,584 k-points) and 81 min (32 atoms, 112 k-points) on 16 vCPUs (AMD EPYC).", "VASP, r²SCAN ΔSCF core-level binding energy from a ground state and a core-hole run, 5 runs: from 2.2 min (32 atoms, 3×3×3 k-mesh) to 24 min (64 atoms, 16 k-points) on 16 vCPUs, summing to 90 min.", "Together these used 46 vCPU-hours.", "Its runs, timed or not, include those on its reference."]}}